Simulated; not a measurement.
{"formula": "GdScO3", "space_group": "Imma", "property": "band gap", "method": {"name": "HSE06, without phonons or spin–orbit coupling", "program": "dft", "known_error": "In our tests on crystals other than halides to which it gave 4 to 6 eV, HSE06 missed 14 measured band gaps by 0.4 eV on average, nearly always too narrow, and 28 edges of absorption by as much, either way."}, "notes": ["HSE06 with spin–orbit coupling isn't set up here for magnets.", "The remaining notes are on the crystal's structure and ground state.", "r²SCAN can choose the wrong magnetic order, or give one to a crystal that really has none."], "structure": {"cell": {"a": 5.622, "b": 8.094, "c": 5.574}, "sites": [["Gd", "4e", 0, 0.25, 0.4702], ["Sc", "4a", 0, 0, 0], ["O", "4e", 0, 0.25, 0.8724], ["O", "8g", 0.25, 0.0737, 0.25]], "relaxed_in": "r²SCAN", "starting_structure": "a calculated one from the Open Quantum Materials Database"}, "values": {"band_gap_eV": 5.34, "gap_type": "direct", "valence_top_at": "Γ", "conduction_bottom_at": "Γ", "least_direct_gap_eV": 5.34, "band_gap_with_spin_orbit_eV": null}, "ground_state": {"method": "r²SCAN", "program": "dft", "energy_above_hull_meV_per_atom": 54, "band_gap_eV": 4.23, "magnetic_order": "antiferromagnetic"}, "notes_on_the_results": {"notes": ["The remaining notes are on the crystal's structure and ground state.", "The crystal lies 54 meV per atom above another structure of this formula, a measured one (COD 1539552) in space group Pnma."]}, "run_times": {"this_property": ["HSE06 single point with band energies (10 atoms, 48 k-points, bands at 3 k-points, spin-polarised): 25 s on 16 vCPUs (AMD EPYC)."]}}